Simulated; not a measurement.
{"formula": "La4Al6O15", "space_group": "C2/c", "property": "relaxed structure and formation energy", "method": {"name": "r²SCAN", "program": "dft", "known_error": "On oxides and halides in our tests, it missed measured formation enthalpies by 0.07 eV per atom and volumes by 1% on average. Its competing phases and elements may have used any of our builds. Put on one zero, their energies agreed within 0.13 meV per atom in nine of ten, but about one magnetic run in fifty ended in another state."}, "notes": ["The hull is built from a list of measured and predicted phases of these elements, in the same method. Most of those were relaxed by a learned potential and then loosely by DFT, which in a few left the potential's cell as it was.", "A label such as La1 counts that element's sites, in the structure's order.", "The formation energy is relative to double hcp La, fcc Al and O₂ molecules.", "Our list of phases has no other structure of this formula, so none was compared.", "The relaxed crystal is itself among the listed phases, one from the Materials Project.", "The gap in r²SCAN is typically 20 to 30% too narrow, by our tests."], "values": {"formation_energy_eV_per_atom": -3.442, "energy_above_hull_meV_per_atom": 113, "cohesive_energy_eV_per_atom": 6.64, "band_gap_eV": 5.09, "gap_is_direct": false, "least_direct_gap_eV": 5.11, "density_g_per_cm3": 4.71, "volume_Å3_per_atom": 13.52, "magnetic_order": "none", "dimensions_of_bonding": 3, "is_polar": false, "nearest_neighbours_Å": {"Al–O": 1.74, "La–O": 2.34}, "neighbours": {"La1": "9 O (7 at 2.34 to 2.85 and 2 at 3.26 to 3.35 Å) and 1 Al at 3.27 Å [1 more O at 3.62 Å]", "La2": "8 O at 2.38 to 3.01 Å [1 more O at 3.45 Å]", "Al1 and Al2": "4 O at 1.74 to 1.76 Å [AlO₄ tetrahedron, angles 105 to 119°]", "Al3": "4 O (2 at 1.75, 1 at 1.79 and 1 at 1.80 Å) [AlO₄ tetrahedron, angles 91 to 124°]", "O1": "2 Al at 1.75 Å (130° apart) and 2 La at 2.55 Å", "O2 and O5": "2 Al at 1.74 to 1.75 Å (109 to 120° apart) and 1 La at 2.44 Å", "O3": "1 Al at 1.74 Å and 3 La (1 at 2.41, 1 at 2.45 and 1 at 2.85 Å)", "O4": "2 Al at 1.75 and 1.76 Å (121° apart) and 2 La at 2.78 and 2.98 Å", "O6": "1 Al at 1.76 Å and 3 La (1 at 2.38, 1 at 2.46 and 1 at 3.26 Å)", "O7": "1 Al at 1.74 Å and 3 La (1 at 2.34, 1 at 2.66 and 1 at 2.80 Å)", "O8": "2 Al at 1.79 and 1.80 Å (89° apart) and 2 La at 2.70 and 3.01 Å"}, "shortest_distances_of_other_pairs_Å": {"Al–Al": 2.52, "La–Al": 3.25, "La–La": 3.99}, "lowest_mixture_of_other_formulas": [{"formula": "LaAlO3", "space_group": "R-3c", "share_of_atoms": 0.8, "formation_energy_eV_per_atom": -3.617, "structure_is_from": "the Materials Project"}, {"formula": "Al2O3", "space_group": "R-3c", "share_of_atoms": 0.2, "formation_energy_eV_per_atom": -3.308, "structure_is_from": "the Materials Project"}], "energy_above_that_mixture_meV_per_atom": 113}, "structure": {"cell": {"a": 12.885, "b": 4.998, "c": 21.027, "beta": 93.51}, "sites": [["La", "8f", 0.1362, 0.2056, 0.3004], ["La", "8f", 0.1449, 0.2232, 0.1024], ["Al", "8f", 0.0789, 0.2603, 0.6948], ["Al", "8f", 0.0842, 0.2903, 0.9143], ["Al", "8f", 0.1626, 0.1845, 0.4748], ["O", "4e", 0, 0.8869, 0.25], ["O", "8f", 0.0313, 0.1568, 0.6192], ["O", "8f", 0.0726, 0.3928, 0.1977], ["O", "8f", 0.0792, 0.3591, 0.4206], ["O", "8f", 0.1182, 0.1404, 0.9879], ["O", "8f", 0.1792, 0.2029, 0.8614], ["O", "8f", 0.1989, 0.1041, 0.7071], ["O", "8f", 0.2065, 0.3128, 0.551]], "relaxed_in": "r²SCAN", "before_relaxation": {"source": "a calculated one from the Materials Project", "space_group": "C2", "cell": {"a": 12.968, "b": 5.045, "c": 21.193, "beta": 93.72}, "sites": [["La", "4c", 0.135, 0, 0.0499], ["La", "4c", 0.1384, 0.619, 0.5491], ["La", "4c", 0.1429, 0.5914, 0.3522], ["La", "4c", 0.144, 0.0124, 0.8529], ["Al", "4c", 0.0783, 0.5358, 0.9453], ["Al", "4c", 0.0792, 0.0783, 0.445], ["Al", "4c", 0.0825, 0.5095, 0.1645], ["Al", "4c", 0.0846, 0.1014, 0.6649], ["Al", "4c", 0.1615, 0.9873, 0.2255], ["Al", "4c", 0.1627, 0.6229, 0.7246], ["O", "2a", 0, 0.6855, 0], ["O", "2b", 0, 0.9308, 0.5], ["O", "4c", 0.0291, 0.6445, 0.8703], ["O", "4c", 0.0304, 0.9687, 0.3699], ["O", "4c", 0.0727, 0.4254, 0.4476], ["O", "4c", 0.0749, 0.1892, 0.9478], ["O", "4c", 0.0755, 0.1597, 0.172], ["O", "4c", 0.0764, 0.4507, 0.6715], ["O", "4c", 0.1178, 0.6609, 0.2382], ["O", "4c", 0.1192, 0.9491, 0.7385], ["O", "4c", 0.1781, 0.5951, 0.1117], ["O", "4c", 0.1814, 0.0106, 0.6133], ["O", "4c", 0.1987, 0.691, 0.958], ["O", "4c", 0.1997, 0.9232, 0.4595], ["O", "4c", 0.206, 0.1063, 0.3032], ["O", "4c", 0.2062, 0.5047, 0.8026]]}}, "notes_on_the_results": {"notes": ["DFT reaches this structure both by itself and after a learned potential has taken the relaxation's first steps. No distortion of lower symmetry was looked for, except any that an order of spins or orbitals brings, so the crystal may be unstable against one.", "The crystal's relaxation began in space group C2 with 50 atoms in the primitive cell, and ended within 0.03 Å of the higher symmetry of space group C2/c.", "Through its 9 O, La1 shares faces with 2 La, edges with 2 La and 4 Al, and corners with 5 La and 4 Al. Through its 8 O, La2 shares a face with 1 La, edges with 2 La and 2 Al, and corners with 3 La and 9 Al. Through its 4 O, Al1 shares edges with 3 La, and corners with 4 La and 2 Al (Al–O–Al 120 to 130°). Through its 4 O, Al2 shares edges with 2 La, and corners with 4 La and 3 Al (Al–O–Al 109 to 121°). Through its 4 O, Al3 shares edges with 1 La and 1 Al, and corners with 5 La and 2 Al (Al–O–Al 109 to 121°).", "No moments survive from a start with parallel spins.", "The band gap is indirect, from the zone-boundary point k = (0.5, 0.5, −0.5) to Γ. The least direct gap lies at Γ. Here k is in the reciprocal axes of the conventional cell."]}, "run_times": {"relaxation_and_ground_state": ["The learned potential PET-MAD, first guess at the structure, which DFT may not use (50 atoms): 21 s on 4 vCPUs (Intel Xeon).", "r²SCAN single point, 3 runs (50 atoms): from 14 s (15 k-points, spin-polarised) to 21 s (80 k-points) on 16 vCPUs (AMD EPYC), summing to 56 s.", "r²SCAN relaxation, 2 runs (50 atoms): 17 s (12 k-points, 5 steps) and 32 s (15 k-points, 9 steps) on 16 vCPUs (AMD EPYC).", "r²SCAN single point with band energies, 2 runs (50 atoms, 15 k-points): 16 s (bands at 12 k-points) and 19 s (bands at 43 k-points) on 16 vCPUs (AMD EPYC).", "Together these used 39 vCPU-minutes."]}}